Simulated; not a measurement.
{"formula": "Ta2Fe3Al", "space_group": "P6_3/mmc", "property": "plasma frequency and Fermi velocity", "method": {"name": "r²SCAN", "program": "The DFT code and BoltzTraP2 26.3.1", "known_error": "In our tests on 28 metals, its plasma frequencies missed the measured ones by 13% in the median and were mostly too high, most of all in the magnets Fe and FeSn, at 1.7 and 2.6 times the measured."}, "notes": ["BoltzTraP2 interpolated the bands from 675 irreducible k-points. The sums over the Fermi surface are at 300 K, without spin–orbit coupling. The plasma frequency is Drude's, unscreened. All electrons are taken to have one mean free path λ, which isn't calculated. Correlations that make electrons heavier are left out.", "These are the figures of the magnetic order that is given, and can change much with that order.", "The remaining notes are on the crystal's structure and ground state.", "r²SCAN can give a metal moments that are too large, or that the real one lacks, and can choose the wrong order."], "values": {"plasma_frequency_eV": 1.93, "rms_fermi_velocity_1e5_m_per_s": 2.07, "resistivity_times_mean_free_path_1e-16_ohm_m2": 30.6, "lowest_plasma_frequency_eV": 1.83, "highest_plasma_frequency_eV": 2.11, "resistivity_times_mean_free_path_along_best_axis_1e-16_ohm_m2": 25.8, "resistivity_times_mean_free_path_along_worst_axis_1e-16_ohm_m2": 33.7}, "structure": {"cell": {"a": 4.847, "c": 8.059}, "sites": [["Ta", "4f", "1/3", "2/3", 0.0639], ["Fe", "6h", 0.828, 0.656, 0.25], ["Al", "2a", 0, 0, 0]], "relaxed_in": "r²SCAN", "starting_structure": "a calculated one from the Alexandria database"}, "ground_state": {"method": "r²SCAN", "program": "dft", "energy_above_hull_meV_per_atom": 0, "magnetic_order": "antiferromagnetic"}, "notes_on_the_results": {"notes": ["The plasma frequency is 1.83 eV in the ab plane and 2.11 along c, with a root mean square of 1.93. On their own k-mesh, these sums have 0.45 states per eV and atom at the Fermi level.", "The resistivity times λ is 33.7 × 10⁻¹⁶ Ω m² in the ab plane and 25.8 along c, with a harmonic mean of 30.6."]}, "run_times": {"this_property": ["r²SCAN single point with band energies, 8 runs (12 atoms, 600 k-points, spin-polarised): from 20 s (bands at 56 k-points) to 57 s (bands at 337 k-points) on 16 vCPUs (AMD EPYC), summing to 5.3 min.", "BoltzTraP2, band interpolation and Boltzmann transport, 4 runs (12 atoms, 14 bands): from 5 s (56 irreducible k-points) to 9 s (675 irreducible k-points) on 4 vCPUs (AMD EPYC), summing to 24 s.", "Together these used 87 vCPU-minutes."]}}